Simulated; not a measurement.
{"film": "amorphous Ga–Zn oxide (Ga:Zn = 1:5)", "defect": "one added H", "method": "Plane-wave PAW DFT in VASP 6.6.1, with the potentials In_d, Ga_d_GW, Zn, O and H, at 450 eV, in a periodic amorphous cell of about 72 metal atoms, made self-consistent at the one k-point (¼, ¼, ¼). Each run begins with a rough one in PBEsol, which in a charged cell gives a BRMIX warning, as it starts from neutral atoms. Every run is a single point at a structure that r²SCAN relaxed in our DFT code, in a cell that a learned potential had quenched. A defect's structure is a minimum from a search about one site. It needn't be the lowest there, nor its charge the stable one. The cell has one defect for about 100 O, and a uniform background cancels any charge. Its O are matched to the perfect film's by the least movement, which also names any vacant site, and a distance from the defect is from the nearest of that site and its H. r²SCAN and LAK are meta-GGAs, and HSE06 is a screened hybrid. A shift is a core electron's binding energy, as XPS sees it, less its element's mean in the perfect cell. An initial-state shift has no hole, and is that of the depth of r²SCAN's 1s level, for the metals too. A shift with the hole comes from the cost in total energy of taking an electron from one atom's O 1s, In 3d, Ga 2p or Zn 2p shell and out of the cell, while the valence electrons relax, without spin, and the atoms and the other core electrons are held. That cost less the 1s level's depth is set against its mean over eight O, or two atoms of that metal, drawn at random from the perfect cell, and the difference is added to the initial-state shift. A defect's cell is aligned with the perfect one on the levels of the half of the atoms that lie furthest from the defect. The atoms described are any hydroxyl's O, the nearest metal to any H on metal and, where electrons are trapped, the nearby metal or pair of metals whose spheres gain most s electrons in r²SCAN. Beside an H, those must also match the metals that hold the electrons in our DFT code. If that leaves no O or no metal, the most changed one is added, which is that within 4 Å whose 1s level the defect moves most, up or down. In, Ga and Zn count as bonded to O within 2.65, 2.35 and 2.5 Å, and to H within 2.45, 2.2 and 2.25, and H to O within 1.3.", "film's_making": "The film is modelled by 7 cubic, periodic and stoichiometric cells of 150 atoms, with no surface and no hydrogen of their own. A learned potential cooled each from a melt, at 30 K/ps from 1,900 to 700 K, at no pressure. Most compositions were cooled more slowly, but those like this one then tend to crystallise. 1 more of this film's cells was dropped for beginning to crystallise. r²SCAN relaxed the cells to zero pressure, though a cube keeps a shear stress of about 1 GPa, and aged them: it put a vacancy (neutral, and +2) or a proton at each O, or a hydride beside each metal atom, relaxed, undid that and relaxed again, and kept any form that was over 0.04 eV lower with no O–O or metal–metal bond. A wider search can still find lower ones. A sputtered or ALD film isn't made so, and its structure may differ.", "known_errors": "An initial-state shift can have the wrong sign beside a defect: in our first 450 or so defects, r²SCAN's hole added 0.4 to 1.0 eV at a hydroxyl, and took 0.3 to 1.0 eV from a metal with trapped electrons, 0.2 ± 0.1 from a hydride's metal and 0.1 ± 0.2 from an O beside a vacancy. Beside a charged defect that was alone, with no free carriers, the shifts would be roughly 0.2 eV higher for each positive charge and lower for each negative one, which can be 100% of them, and that isn't added. The few drawn atoms leave the zero of the shifts with a hole unsure by about 0.04 eV, or 8% of a shift of 0.5 eV. In five defects' cells, a cutoff of 600 eV or four k-points moved r²SCAN's shifts by at most 0.01 eV, or 2% of their mean size. Between gases, such shifts were within about 5% of those of PySCF with all electrons, though each metal had only two or three gases. No larger cell was tried, and no second code has repeated a film.", "lab_check": "Against hydroxyls' measured O 1s shifts in eight crystalline hydroxides and oxyhydroxides, r²SCAN's were 14% (0.16 eV) off on average, mostly too small, which passes our bar of 25%. LAK's and HSE06's were 12% off. In amorphous InGaZnO₄, ZnGa₂O₄ and ZnAl₂O₄, seven separations of O 1s from a metal's line, less the same in that metal's own oxide, were 92% (0.23 eV) off in r²SCAN, which misses that bar, though the sources themselves scatter by 0.1 to 0.3 eV. The shifts of metal–metal bonds in GaSe and InSe had the right sign and were 33% too small, but are too few for a test. No shift at a vacancy or a hydride was checked.", "series": "XPS shifts: added H atoms in amorphous Ga–Zn oxide (Ga:Zn = 1:5)", "cell": {"name": "cell 3, site 146", "atoms_with_no_defect": "Ga12 Zn60 O78", "side_Å": 12.41, "film's_density_g/cm³": 5.27}, "charge": "+1", "hydrogen_is": "a hydroxyl", "atoms_within_4_Å_of_the_defect_or_described_below,_by_their_numbers_in_this_cell,_xyz_in_Å": "H 150: 0.00 0.00 0.00; O 146: 0.53 0.81 -0.12; O 145: -1.36 -1.74 0.15; Zn 67: 2.40 0.11 -0.40; Zn 27: -0.07 1.41 -1.99; Zn 66: 0.00 2.06 1.43; Zn 25: 0.24 -2.52 -0.54; O 104: 1.66 -1.48 -1.40; Zn 42: -1.62 -1.15 1.96; O 100: -1.64 0.31 -2.25; Zn 50: -2.64 -0.75 -0.95; O 147: -1.43 0.63 2.64; O 101: 3.06 -0.59 1.32; O 105: 1.12 1.44 2.88; O 133: 0.29 -1.65 3.04; Zn 28: 1.95 -1.95 2.17; O 93: -1.63 3.06 1.09; Zn 48: 1.49 -0.85 -3.23; O 140: -0.22 3.27 -1.65; O 126: 1.61 -3.37 0.69; O 98: 0.98 1.00 -3.58; Zn 54: 0.00 0.20 3.92; Zn 35: 2.96 1.18 2.34; O 77: 1.48 3.53 0.98", "about_this_form": ["The film doesn't go back once this defect is undone, so its changes include a lasting rearrangement."], "atoms": [{"line": "O 1s of atom 146", "is": "a hydroxyl's O", "neighbours_(and_how_many_O_each_metal_has)": "Zn at 2.02 Å (4 O), Zn at 2.06 Å (5 O), Zn at 2.06 Å (4 O); H at 0.975 Å", "from_the_defect_Å": 0.97, "in_the_perfect_film": "Ga at 1.95 Å (4 O), Zn at 1.95 Å (4 O), Zn at 1.96 Å (4 O), Zn at 2.02 Å (4 O)", "moved_from_there_Å": 0.66, "initial-state_shift_in_r²SCAN_eV": 0.94, "of_which_the_change_from_the_perfect_film_eV": 0.69, "shift_with_the_hole_eV": {"r²SCAN": 1.58, "LAK": 1.75, "HSE06": 1.6}}, {"line": "Zn 2p of atom 66", "is": "the most changed metal within 4 Å", "neighbours": "O at 1.94, 1.94, 2.06, 2.14 and 2.35 Å; nearest metal Zn at 2.95 Å", "from_the_defect_Å": 2.51, "in_the_perfect_film": "O at 1.96, 1.97, 1.99 and 1.99 Å; nearest metal Zn at 2.83 Å", "moved_from_there_Å": 0.65, "initial-state_shift_in_r²SCAN_eV": -0.54, "of_which_the_change_from_the_perfect_film_eV": -0.54, "shift_with_the_hole_eV": {"r²SCAN": -0.48, "LAK": -0.42, "HSE06": -0.5}}], "other_atoms_within_4_Å": {"columns": "the atom (and its neighbours), its distance from the defect in Å, its initial-state shift in r²SCAN, and the change in that from the perfect film, in eV", "rows": ["O 145 (Zn4) 2.21 -0.03 0.13", "Zn 67 (4 O) 2.44 0.22 0.20", "Zn 27 (4 O) 2.44 -0.19 -0.23", "Zn 25 (4 O) 2.58 -0.01 0.26", "O 104 (Zn4) 2.62 -0.09 -0.01", "Zn 42 (4 O, was 5 O) 2.79 -0.16 -0.04", "O 100 (Zn4) 2.80 0.00 -0.19", "Zn 50 (4 O) 2.90 -0.12 -0.02", "O 147 (Zn4) 3.07 -0.80 -0.56", "O 101 (Zn4) 3.38 0.37 -0.01", "O 105 (Zn4) 3.41 -0.35 -0.09", "O 133 (GaZn3) 3.47 0.33 -0.07", "Zn 28 (4 O) 3.51 0.42 0.00", "O 93 (Zn4) 3.64 -0.31 -0.18", "Zn 48 (4 O) 3.65 0.00 0.01", "O 140 (GaZn2, was GaZn3) 3.67 -0.43 -0.22", "O 126 (Zn4) 3.80 0.52 0.19", "O 98 (Zn4) 3.85 0.01 -0.02", "Zn 54 (4 O) 3.92 -0.04 -0.17", "Zn 35 (4 O) 3.95 0.32 -0.10", "O 77 (GaZn2) 3.95 -0.47 -0.23"]}, "initial-state_shifts_in_r²SCAN_of_the_cell's_77_O_other_than_a_hydroxyl's": {"mean_change_from_the_perfect_film_of_the_12_within_4_Å_eV": -0.1, "greatest_eV": {"here": 0.67, "at_the_same_sites_in_the_perfect_film": 0.77}, "number_over_+0.8_eV": {"here": 0, "at_the_same_sites_in_the_perfect_film": 0}}, "rough_addition_to_the_shifts_beside_the_defect_if_it_were_alone,_with_no_background_or_free_carriers,_as_a_point_charge_in_the_film's_calculated_static_permittivity_eV": 0.24, "mean_seconds_for_one_hole_on_16_vCPUs,_with_the_last_two_starting_from_r²SCAN's_orbitals": {"the start in PBEsol": 151, "r²SCAN": 170, "LAK": 245, "HSE06": 1500}, "run_times": ["r²SCAN ground state, with core levels and field gradients, in VASP, 2 runs (150 to 151 atoms): 329 to 337 s each on 16 vCPUs (AMD EPYC).", "single points with a core hole in r²SCAN, then LAK, then HSE06, in VASP, 2 runs (151 atoms): 2,048 to 2,087 s each on 16 vCPUs (Intel Xeon).", "LAK ground state, with core levels and field gradients, in VASP (151 atoms): 570 s on 16 vCPUs (AMD EPYC).", "HSE06 ground state, with core levels and field gradients, in VASP (151 atoms): 2,147 s on 16 vCPUs (Intel Xeon)."]}